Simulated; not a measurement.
{"formula": "SrCoRhO6", "space_group": "P1", "property": "Bader charges", "method": {"name": "r²SCAN+U (U = 2.3 eV on Co), with Bader's analysis of the density", "program": "our DFT code", "known_error": "In our tests on over 100 crystals, our DFT code's and VASP's mean charges of an element differed by 0.01 e in the median, and by about 0.3 e at most, in perchlorates, where our DFT code's match a calculation with all the electrons."}, "notes": ["A Bader charge is not an oxidation state: in a salt it's usually smaller, and in an alloy it also counts how the atoms share the space.", "Our own script averages the atoms' charges, and gives any maximum of the density on a bond between two like atoms of a non-metal or metalloid to those atoms.", "The remaining notes are on the crystal's structure and ground state.", "The crystal's structure is within 0.1 Å of space group P312.", "r²SCAN+U can choose the wrong magnetic order, or give one to a crystal that really has none.", "With a U, an order of the d orbitals can distort a crystal far more than it really does."], "caution": "The crystal's structure or ground state is in some doubt; see the notes after the results.", "structure": {"cell": {"a": 4.968, "b": 5, "c": 5.41, "alpha": 89.95, "beta": 89.7, "gamma": 60.62}, "sites": [["Sr", "1a", 0, 0, 0], ["Co", "1a", 0.3296, 0.3277, 0.5007], ["Rh", "1a", 0.6657, 0.668, 0.5013], ["O", "1a", 0.0058, 0.6203, 0.3051], ["O", "1a", 0.0125, 0.3715, 0.6956], ["O", "1a", 0.3682, 0.0161, 0.3084], ["O", "1a", 0.3686, 0.6195, 0.6917], ["O", "1a", 0.6184, 0.0045, 0.6989], ["O", "1a", 0.6242, 0.3675, 0.3116]], "relaxed_in": "r²SCAN+U (U = 2.3 eV on Co)", "starting_structure": "a calculated one from the Alexandria database"}, "values": {"mean_charges_e": {"Sr": 1.71, "Co": 1.7, "Rh": 1.95, "O": -0.89}, "mean_basin_volumes_Å3": {"Sr": 17.5, "Co": 6.6, "Rh": 9.9, "O": 13.8}}, "ground_state": {"method": "r²SCAN+U", "program": "our DFT code", "energy_above_hull_meV_per_atom": 84, "magnetic_order": "antiferromagnetic"}, "notes_on_the_results": {"notes": ["The remaining notes are on the crystal's structure and ground state.", "The crystal's relaxation began in space group P312 with 9 atoms in the primitive cell, and didn't keep that symmetry.", "The crystal has moments on Rh, which has no U, and in our tests on such compounds the gap in r²SCAN+U was typically a third of HSE06's.", "The ground state leaves out spin–orbit coupling, which is strong on Rh, and can change or remove the moments, and with them the order and any gap."]}, "run_times": {"this_property": ["Our DFT code, r²SCAN+U single point with Bader charges (18 atoms, 150 k-points, spin-polarised): 1.9 min on 16 vCPUs (AMD EPYC)."]}}